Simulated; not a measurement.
{"case": "Cu as an interstitial at the interface of GaAs on Ge(001)", "method": "The results below are calculated by density functional theory, and not measured. Each follows the name of its functional. The learned potential PET-MAD relaxed 111 starting structures. From its lowest, the roomiest holes, forms found in other regions and displacements of the best, r²SCAN in our DFT code (PAW, 500 eV, Gaussian smearing of 0.1 eV) relaxed 41 to 0.02 eV/Å on a shifted 3×3 k-mesh, and gave the listed sites' values on 7×7. The cell keeps the clean superlattice's size. HSE06, also in our DFT code, ran on the whole cell at r²SCAN's structures. Its value is its difference from r²SCAN on 2×2, added to r²SCAN's. Taking that on 2×2 with another shift instead moves the energies and shifts that are given by up to 0.04 eV. Band edges are the bulk crystal's in the same functional, placed in the cell by the potential at its atoms. For the lower density, only each region's lowest site, and any undistorted rival of a distorted one, were relaxed again by r²SCAN in a wider cell, with spin where they had it and values on 4×4. The meshes leave a change of under about 0.03 eV between the densities unresolved. A site has spin only where a moment is given. Nothing has spin–orbit coupling.", "check_against_measurements": "Eight partition energies, of B, P and As between Si or Ge and SiGe and of Be and Zn at junctions on GaAs and InP, were compared with values worked out from measured concentrations, after scaling to the measured alloy where that differed. r²SCAN had the preferred side right in all eight and missed them by 0.05 eV (root mean square), and HSE06 by 0.07 eV, against 0.12 eV for guessing no preference. Arsenic was tested only against Ge, and the values on Si are means over two ordered alloys, of which that with 25% Ge gave P no preference. No measurement tested the segregation energies to the interface itself, the shifts, the offsets, any interstitial, any other dopant or host, or any other sort of junction.", "numerical_checks": "In 13 cases at such junctions, r²SCAN single points in VASP came within 0.02 eV of our DFT code's for one segregation energy each and any shift, and a finer k-mesh moved those by up to 0.02 eV. A longer search found no lower site for that energy. In eight more, with Li, Na, Cu, Br, Tl, Pb, Sc and Cd, r²SCAN in VASP came within 0.03 eV.", "limits": "This is one ordered interface at 0 K, with one dopant atom in each cell. It has no steps, dislocations, vacancies, clusters or second phases, which can dominate a real sample, and nothing tests whether so much of the dopant would dissolve.", "interface": "Calculated figures here are r²SCAN's, unless another method is named. The cell is a coherent (001) superlattice of 28 Å of Ge and 28 Å of GaAs, in the diamond and zinc-blende structures, at r²SCAN's lattice constant of Ge (a = 5.676 Å). The GaAs is stretched by 0.2% in the plane. Each interface has one plane of Ge and Ga in a chequered pattern, between a plane of Ge and one of As, which keeps it neutral. In r²SCAN the clean cell has a gap of only 0.23 eV on a k-mesh through Γ, so a small shift of the bands can move charge between the layers. The atoms and the period were relaxed in r²SCAN from the ideal lattice's sites. No other arrangement was tried, and there are no dislocations.", "definitions": "The segregation energy is that of the cell with Cu on the lowest site found at the interface, less that with it on the lowest found in one side's interior, both as an interstitial. It is negative where the dopant prefers the interface, which reaches from about 3.5 Å under the boundary to 3.6 Å over it. The boundary is the height at which Ge, below, meets GaAs. The energies in sites count from that lowest site at the interface. Every cell is neutral and has one dopant, so in an interior too the dopants form a sheet. Its carriers can pass to the other side, 1 to 2 nm away, so that reference isn't a bulk crystal's at a set Fermi level. The shift is the rise that the dopant gives to the bands of GaAs against those of Ge, from the electrostatic potential at each side's deep atoms, followed along its slope to the boundary. Only one of the cell's two interfaces is doped. An offset is the edge of GaAs less that of Ge. Cu was also tried in place of Ge, with DFT only where the potential put that near the lowest. Sites that replace different atoms are compared at the chemical potentials that the crystals Ge and GaAs set. It wasn't tried in place of Ga or As, where it may lie lower.", "warnings": ["Some of these results are doubtful; see the notes after them."], "dopant_density_in_1e14_per_cm2": 1.55, "segregation_energy_eV": {"from the interior of Ge": {"r2SCAN": -0.09, "HSE06": -0.09}, "from the interior of GaAs": {"r2SCAN": -0.32, "HSE06": -0.33}}, "band_offset_shift_eV": {"r2SCAN": null, "HSE06": null}, "lowest_site_at_the_interface": {"relaxed_in": "r2SCAN", "place": "the interface", "sort": "as an interstitial", "height_over_the_boundary_A": -2.8, "neighbours": "10 Ge at 2.50 to 2.88 Å"}, "partition_energy_eV": {"inside GaAs less inside Ge": {"r2SCAN": 0.23, "HSE06": 0.24}}, "band_offsets_eV": {"r2SCAN": {"clean": {"valence": -0.75, "conduction": -0.16}}, "HSE06": {"clean": {"valence": -0.8, "conduction": -0.23}}}, "at_a_lower_density_in_r2SCAN": {"dopant_density_in_1e14_per_cm2": 0.78, "segregation_energy_eV": {"from the interior of Ge": -0.11, "from the interior of GaAs": -0.33}, "band_offset_shift_eV": null, "neighbours_at_the_interface": "10 Ge at 2.52 to 2.87 Å"}, "sites": [{"relaxed_in": "r2SCAN", "place": "the interior of Ge", "sort": "as an interstitial", "height_over_the_boundary_A": -15.6, "neighbours": "10 Ge at 2.50 to 2.88 Å", "counts_as_the_interface": false, "energy_eV": {"r2SCAN": 0.09}}, {"relaxed_in": "r2SCAN", "place": "the interior of Ge", "sort": "in place of Ge", "height_over_the_boundary_A": -15.6, "neighbours": "4 Ge at 2.37 Å", "replaces_atom": 33, "counts_as_the_interface": false, "energy_eV": {"r2SCAN": -0.46}}, {"relaxed_in": "r2SCAN", "place": "the interior of Ge", "sort": "as an interstitial", "height_over_the_boundary_A": -12.7, "neighbours": "10 Ge at 2.50 to 2.88 Å", "counts_as_the_interface": false, "energy_eV": {"r2SCAN": 0.09, "HSE06": 0.09}}, {"relaxed_in": "r2SCAN", "place": "the interface", "sort": "as an interstitial", "height_over_the_boundary_A": -2.8, "neighbours": "10 Ge at 2.50 to 2.88 Å", "counts_as_the_interface": true, "energy_eV": {"r2SCAN": 0.0, "HSE06": 0.0}, "band_offset_shift_eV": {"r2SCAN": null, "HSE06": null}}, {"relaxed_in": "r2SCAN", "place": "the interface", "sort": "as an interstitial", "height_over_the_boundary_A": -1.6, "neighbours": "6 Ge at 2.45 to 2.67 Å and 1 Ga at 2.50 Å", "counts_as_the_interface": true, "energy_eV": {"r2SCAN": 0.05, "HSE06": 0.08}, "band_offset_shift_eV": {"r2SCAN": null, "HSE06": null}}, {"relaxed_in": "r2SCAN", "place": "the interface", "sort": "as an interstitial", "height_over_the_boundary_A": 0.0, "neighbours": "5 Ge at 2.49 to 2.88 Å, 2 As at 2.51 to 2.52 Å and 3 Ga at 2.83 to 2.90 Å", "counts_as_the_interface": true, "energy_eV": {"r2SCAN": 0.12}, "band_offset_shift_eV": {"r2SCAN": null}}, {"relaxed_in": "r2SCAN", "place": "the first atomic layer of Ge", "sort": "in place of Ge", "height_over_the_boundary_A": 0.1, "neighbours": "2 As at 2.33 Å and 2 Ge at 2.40 Å", "replaces_atom": 79, "counts_as_the_interface": true, "energy_eV": {"r2SCAN": -0.74, "HSE06": -0.31}, "band_offset_shift_eV": {"r2SCAN": null, "HSE06": null}}, {"relaxed_in": "r2SCAN", "place": "the interface", "sort": "as an interstitial", "height_over_the_boundary_A": 2.9, "neighbours": "4 As at 2.49 to 2.52 Å and 6 Ga at 2.85 to 2.89 Å", "counts_as_the_interface": true, "energy_eV": {"r2SCAN": 0.15}, "band_offset_shift_eV": {"r2SCAN": null}}, {"relaxed_in": "r2SCAN", "place": "the interior of GaAs", "sort": "as an interstitial", "height_over_the_boundary_A": 12.8, "neighbours": "4 Ga at 2.50 to 2.52 Å and 6 As at 2.80 to 2.91 Å", "counts_as_the_interface": false, "energy_eV": {"r2SCAN": 0.47}}, {"relaxed_in": "r2SCAN", "place": "the interior of GaAs", "sort": "as an interstitial", "height_over_the_boundary_A": 14.2, "neighbours": "4 As at 2.50 Å and 6 Ga at 2.86 to 2.87 Å", "counts_as_the_interface": false, "energy_eV": {"r2SCAN": 0.32, "HSE06": 0.33}}], "change_in_an_electrons_potential_energy": {"about": "In r²SCAN, with the dopant on that lowest site: the median over the other atoms in slices of 4 Å, against the deep atoms of Ge.", "height_over_the_boundary_A": [-25, -22, -18, -14, -10, -6, -2, 2, 6, 10, 14, 18, 22, 26, 28], "eV": [0.06, 0.05, 0.03, 0.0, -0.05, -0.14, -0.21, -0.04, 0.0, 0.03, 0.05, 0.06, 0.06, 0.07, 0.07]}, "why_null": ["For r²SCAN's shift, HSE06's shift, the lower density's shift and a shift in sites: the doped cell has a partly filled band or bent bands, so that the shift depends on where it's read."], "structures": {"about": "Cartesian positions in Å, both relaxed in r²SCAN. The doped one has the lowest site at the interface, and began from PET-MAD's relaxed structure. Atoms count from 1.", "cell": [[8.0271, 0.0, 0.0], [0.0, 8.0271, 0.0], [0.0, 0.0, 56.6825]], "boundary_z": 27.61, "clean": ["Ge 1.981 0.001 0.694", "Ge 5.995 4.014 0.694", "Ge 6.045 0.001 0.694", "Ge 2.031 4.014 0.694", "Ge 2.006 2.007 2.114", "Ge 6.020 6.021 2.114", "Ge 2.006 6.021 2.114", "Ge 6.020 2.007 2.114", "Ge 4.013 2.020 3.535", "Ge -0.001 6.034 3.535", "Ge 4.013 6.009 3.535", "Ge -0.001 1.995 3.535", "Ge -0.001 0.001 4.963", "Ge 4.013 4.015 4.963", "Ge 4.013 0.001 4.942", "Ge -0.001 4.015 4.942", "Ge 2.011 0.001 6.373", "Ge 6.024 4.015 6.373", "Ge 6.015 0.001 6.373", "Ge 2.001 4.015 6.373", "Ge 2.006 2.008 7.792", "Ge 6.020 6.022 7.792", "Ge 2.006 6.022 7.792", "Ge 6.020 2.008 7.792", "Ge 4.013 2.010 9.212", "Ge -0.001 6.024 9.212", "Ge 4.013 6.020 9.212", "Ge -0.001 2.007 9.212", "Ge -0.001 0.002 10.633", "Ge 4.013 4.015 10.633", "Ge 4.013 0.002 10.630", "Ge -0.001 4.015 10.630", "Ge 2.006 0.002 12.051", "Ge 6.020 4.015 12.051", "Ge 6.019 0.002 12.051", "Ge 2.005 4.015 12.052", "Ge 2.006 2.009 13.471", "Ge 6.019 6.022 13.471", "Ge 2.006 6.022 13.471", "Ge 6.019 2.009 13.471", "Ge 4.013 2.008 14.891", "Ge -0.001 6.021 14.891", "Ge 4.013 6.023 14.891", "Ge -0.001 2.009 14.891", "Ge -0.001 0.002 16.309", "Ge 4.013 4.015 16.309", "Ge 4.013 0.002 16.312", "Ge -0.001 4.015 16.312", "Ge 2.004 0.002 17.730", "Ge 6.017 4.015 17.730", "Ge 6.021 0.002 17.730", "Ge 2.008 4.015 17.730", "Ge 2.006 2.008 19.150", "Ge 6.019 6.022 19.150", "Ge 2.006 6.022 19.150", "Ge 6.019 2.008 19.150", "Ge 4.013 2.003 20.569", "Ge -0.001 6.017 20.569", "Ge 4.013 6.026 20.569", "Ge -0.001 2.013 20.569", "Ge -0.001 0.001 21.979", "Ge 4.013 4.015 21.979", "Ge 4.012 0.001 22.000", "Ge -0.001 4.015 22.000", "Ge 1.993 0.001 23.407", "Ge 6.007 4.014 23.407", "Ge 6.032 0.001 23.407", "Ge 2.018 4.014 23.407", "Ge 2.006 2.007 24.828", "Ge 6.019 6.021 24.828", "Ge 2.006 6.021 24.828", "Ge 6.019 2.007 24.828", "Ge 4.012 2.032 26.247", "Ge -0.001 6.046 26.247", "Ge 4.012 5.996 26.247", "Ge -0.001 1.982 26.247", "Ga -0.001 0.000 27.627", "Ga 4.013 4.014 27.627", "Ge 4.013 0.000 27.606", "Ge -0.001 4.014 27.606", "As 2.015 0.000 29.082", "As 6.029 4.013 29.082", "As 6.010 0.000 29.082", "As 1.997 4.013 29.082", "Ga 2.006 2.007 30.497", "Ga 6.020 6.020 30.497", "Ga 2.006 6.020 30.497", "Ga 6.019 2.006 30.497", "As 4.013 2.020 31.912", "As -0.001 6.034 31.912", "As 4.013 6.005 31.911", "As -0.001 1.992 31.912", "Ga -0.001 -0.001 33.339", "Ga 4.013 4.013 33.339", "Ga 4.013 -0.001 33.315", "Ga -0.001 4.013 33.315", "As 2.012 -0.001 34.741", "As 6.025 4.013 34.741", "As 6.014 -0.001 34.741", "As 2.001 4.013 34.741", "Ga 2.006 2.006 36.155", "Ga 6.020 6.019 36.155", "Ga 2.006 6.019 36.155", "Ga 6.020 2.006 36.155", "As 4.013 2.007 37.570", "As -0.001 6.021 37.570", "As 4.013 6.017 37.570", "As -0.001 2.004 37.570", "Ga 0.000 -0.001 38.985", "Ga 4.013 4.012 38.985", "Ga 4.013 -0.001 38.982", "Ga 0.000 4.012 38.982", "As 2.007 -0.001 40.398", "As 6.020 4.012 40.398", "As 6.019 -0.001 40.398", "As 2.006 4.012 40.398", "Ga 2.007 2.005 41.812", "Ga 6.020 6.019 41.812", "Ga 2.007 6.019 41.812", "Ga 6.020 2.005 41.812", "As 4.013 2.005 43.226", "As 0.000 6.018 43.226", "As 4.013 6.019 43.226", "As 0.000 2.006 43.226", "Ga 0.000 -0.001 44.639", "Ga 4.013 4.012 44.639", "Ga 4.013 -0.002 44.641", "Ga 0.000 4.012 44.641", "As 2.005 -0.001 46.054", "As 6.019 4.012 46.054", "As 6.022 -0.001 46.054", "As 2.008 4.012 46.054", "Ga 2.007 2.005 47.468", "Ga 6.020 6.019 47.468", "Ga 2.007 6.019 47.468", "Ga 6.020 2.005 47.468", "As 4.013 2.000 48.882", "As 0.000 6.014 48.882", "As 4.013 6.025 48.882", "As 0.000 2.011 48.882", "Ga 0.000 -0.001 50.284", "Ga 4.013 4.013 50.284", "Ga 4.013 -0.001 50.309", "Ga 0.000 4.013 50.309", "As 1.992 -0.001 51.712", "As 6.006 4.013 51.712", "As 6.034 -0.001 51.712", "As 2.021 4.013 51.712", "Ga 2.006 2.006 53.127", "Ga 6.020 6.020 53.127", "Ga 2.006 6.020 53.127", "Ga 6.020 2.006 53.127", "As 4.013 1.998 54.542", "As 0.000 6.011 54.542", "As 4.013 6.029 54.542", "As 0.000 2.016 54.542", "Ga 0.000 0.000 55.997", "Ga 4.013 4.014 55.997", "Ge 4.013 0.000 56.018", "Ge 0.000 4.014 56.018"], "doped": ["Ge 1.992 -0.008 0.808", "Ge 6.006 4.006 0.807", "Ge 6.056 -0.008 0.808", "Ge 2.043 4.006 0.807", "Ge 2.019 1.999 2.224", "Ge 6.032 6.013 2.224", "Ge 2.019 6.013 2.224", "Ge 6.032 1.999 2.224", "Ge 4.026 2.012 3.642", "Ge 0.012 6.025 3.641", "Ge 4.026 6.000 3.642", "Ge 0.012 1.987 3.641", "Ge 0.013 -0.008 5.066", "Ge 4.027 4.006 5.068", "Ge 4.027 -0.008 5.046", "Ge 0.013 4.006 5.046", "Ge 2.024 -0.008 6.473", "Ge 6.039 4.006 6.474", "Ge 6.029 -0.008 6.473", "Ge 2.015 4.006 6.474", "Ge 2.020 1.999 7.890", "Ge 6.035 6.013 7.890", "Ge 2.020 6.013 7.890", "Ge 6.035 1.999 7.890", "Ge 4.028 2.000 9.305", "Ge 0.014 6.015 9.308", "Ge 4.028 6.010 9.305", "Ge 0.014 1.997 9.308", "Ge 0.014 -0.008 10.727", "Ge 4.028 4.005 10.722", "Ge 4.028 -0.008 10.720", "Ge 0.014 4.006 10.722", "Ge 2.024 -0.008 12.140", "Ge 6.034 4.006 12.138", "Ge 6.032 -0.008 12.140", "Ge 2.022 4.005 12.138", "Ge 2.023 1.999 13.556", "Ge 6.032 6.012 13.556", "Ge 2.023 6.011 13.556", "Ge 6.032 2.000 13.556", "Ge 4.027 2.000 14.978", "Ge 0.014 6.012 14.967", "Ge 4.027 6.012 14.978", "Ge 0.014 1.998 14.967", "Ge 0.013 -0.008 16.382", "Ge 4.027 4.006 16.397", "Ge 4.027 -0.008 16.395", "Ge 0.013 4.005 16.381", "Ge 2.012 -0.007 17.807", "Ge 6.041 4.006 17.807", "Ge 6.041 -0.008 17.807", "Ge 2.012 4.006 17.807", "Ge 2.008 1.999 19.224", "Ge 6.044 6.013 19.224", "Ge 2.008 6.013 19.224", "Ge 6.044 1.999 19.224", "Ge 4.026 1.982 20.614", "Ge 0.012 6.021 20.662", "Ge 4.026 6.030 20.614", "Ge 0.012 1.993 20.662", "Ge 0.011 -0.006 22.086", "Ge 4.025 4.006 22.006", "Ge 4.024 -0.007 22.049", "Ge 0.011 4.007 22.088", "Ge 2.026 -0.007 23.487", "Ge 5.982 4.007 23.500", "Ge 6.023 -0.007 23.487", "Ge 2.067 4.007 23.498", "Ge 2.042 1.975 24.943", "Ge 6.003 6.037 24.942", "Ge 2.043 6.037 24.942", "Ge 6.004 1.975 24.943", "Ge 4.023 2.027 26.401", "Ge 0.009 6.061 26.381", "Ge 4.023 5.984 26.401", "Ge 0.009 1.939 26.386", "Ga 0.009 -0.015 27.834", "Ga 4.022 4.005 27.791", "Ge 4.023 -0.009 27.764", "Ge 0.009 4.001 27.792", "As 2.039 -0.010 29.260", "As 6.006 4.004 29.258", "As 6.007 -0.010 29.261", "As 2.038 4.004 29.259", "Ga 2.029 2.002 30.672", "Ga 6.016 6.004 30.673", "Ga 2.029 6.004 30.673", "Ga 6.017 2.003 30.673", "As 4.022 2.001 32.094", "As 0.009 6.022 32.070", "As 4.022 6.003 32.094", "As 0.009 1.984 32.069", "Ga 0.009 -0.011 33.498", "Ga 4.022 4.002 33.510", "Ga 4.022 -0.011 33.504", "Ga 0.009 4.003 33.478", "As 2.013 -0.011 34.910", "As 6.036 4.002 34.905", "As 6.032 -0.011 34.910", "As 2.008 4.003 34.905", "Ga 2.011 1.997 36.319", "Ga 6.033 6.008 36.319", "Ga 2.011 6.008 36.319", "Ga 6.033 1.997 36.319", "As 4.022 1.997 37.725", "As 0.009 6.009 37.734", "As 4.022 6.008 37.725", "As 0.009 1.996 37.734", "Ga 0.009 -0.011 39.143", "Ga 4.022 4.002 39.138", "Ga 4.022 -0.011 39.136", "Ga 0.009 4.002 39.144", "As 2.017 -0.011 40.550", "As 6.028 4.002 40.552", "As 6.028 -0.011 40.550", "As 2.017 4.002 40.552", "Ga 2.017 1.995 41.962", "Ga 6.028 6.009 41.962", "Ga 2.017 6.009 41.962", "Ga 6.028 1.995 41.961", "As 4.022 1.995 43.373", "As 0.009 6.009 43.371", "As 4.022 6.010 43.373", "As 0.009 1.996 43.371", "Ga 0.009 -0.011 44.781", "Ga 4.023 4.003 44.782", "Ga 4.023 -0.011 44.785", "Ga 0.009 4.003 44.783", "As 2.014 -0.010 46.194", "As 6.028 4.003 46.194", "As 6.031 -0.010 46.194", "As 2.017 4.003 46.194", "Ga 2.016 1.997 47.604", "Ga 6.030 6.010 47.604", "Ga 2.016 6.010 47.604", "Ga 6.030 1.997 47.604", "As 4.023 1.992 49.015", "As 0.009 6.005 49.016", "As 4.023 6.016 49.015", "As 0.009 2.003 49.016", "Ga 0.010 -0.009 50.414", "Ga 4.023 4.004 50.414", "Ga 4.023 -0.010 50.439", "Ga 0.009 4.004 50.439", "As 2.002 -0.009 51.839", "As 6.015 4.005 51.839", "As 6.044 -0.009 51.839", "As 2.031 4.005 51.839", "Ga 2.017 1.998 53.249", "Ga 6.030 6.012 53.249", "Ga 2.017 6.012 53.249", "Ga 6.030 1.998 53.249", "As 4.023 1.989 54.661", "As 0.010 6.003 54.662", "As 4.023 6.022 54.661", "As 0.010 2.008 54.661", "Ga 0.011 -0.008 56.113", "Ga 4.024 4.006 56.113", "Ge 4.024 -0.008 56.134", "Ge 0.011 4.006 56.134", "Cu 0.014 3.997 24.970"]}, "notes_on_the_results": {"warnings": ["At the interface r²SCAN puts Cu 0.74 eV lower in place of Ge, so the main values aren't those of its lowest site.", "Inside Ge, r²SCAN puts Cu 0.55 eV lower in place of Ge, so the main value from there isn't counted from its lowest site."]}, "run_times": ["r²SCAN relaxation in our DFT code, 36 runs (160 to 161 atoms): 316 to 1,115 s each on 16 vCPUs (AMD EPYC, Intel Xeon).", "search of the dopant's sites with the learned potential PET-MAD (160 atoms): 355 s on 16 vCPUs (AMD EPYC).", "r²SCAN single point in our DFT code, 13 runs (2 to 161 atoms): 6 to 191 s each on 16 vCPUs (AMD EPYC).", "r²SCAN relaxation in our DFT code, 10 runs (161 to 321 atoms): 435 to 1,339 s each on 32 vCPUs (AMD EPYC).", "r²SCAN single point in our DFT code, 20 runs (160 to 161 atoms): 327 to 1,032 s each on 32 vCPUs (AMD EPYC).", "HSE06 single point in our DFT code, 12 runs (160 to 161 atoms): 139 to 361 s each on 32 vCPUs (AMD EPYC).", "HSE06 single point in our DFT code (2 atoms): 15 s on 16 vCPUs (AMD EPYC).", "r²SCAN single point in our DFT code, 4 runs (320 to 321 atoms): 806 to 1,629 s each on 60 vCPUs (Intel Xeon).", "run in our DFT code that needed a larger machine (321 atoms): 1,741 s on 60 vCPUs (Intel Xeon).", "r²SCAN band edges of a bulk crystal in our DFT code, 4 runs (2 atoms): 4 to 8 s each on 16 vCPUs (AMD EPYC).", "HSE06 band edges of a bulk crystal in our DFT code, 2 runs (2 atoms): 6 to 7 s each on 16 vCPUs (AMD EPYC)."]}